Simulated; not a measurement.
{"formula": "Cu2Zn7", "space_group": "P-31m", "property": "relaxed structure and formation energy", "method": {"name": "r²SCAN", "program": "dft", "known_error": "On alloys and other crystals with few anions or none in our tests, it missed measured formation enthalpies by 0.05 eV per atom and volumes by 1.5% on average. Its competing phases and elements may have used any of our builds. Put on one zero, their energies agreed within 0.13 meV per atom in nine of ten, but about one magnetic run in fifty ended in another state."}, "notes": ["A learned potential took the relaxation's first steps, and DFT finished it. No distortion of lower symmetry was looked for, except any that an order of spins or orbitals brings, so the crystal may be unstable against one.", "The hull is built from a list of measured and predicted phases of these elements, in the same method. Most of those were relaxed by a learned potential and then loosely by DFT, which in a few left the potential's cell as it was.", "In our tests the cohesive energies of 22 transition metals missed by 0.4 eV per atom on average, and a compound carries its elements' errors in proportion.", "The states at the Fermi level are averaged over about 0.1 eV.", "A label such as Zn1 counts that element's sites, in the structure's order.", "The formation energy is relative to fcc Cu and hcp Zn.", "Our list of phases has no other structure of this formula, so none was compared."], "values": {"formation_energy_eV_per_atom": -0.021, "energy_above_hull_meV_per_atom": 59, "cohesive_energy_eV_per_atom": 2.03, "band_gap_eV": 0.0, "states_at_fermi_level_per_eV_per_atom": 0.24, "unenhanced_sommerfeld_coefficient_mJ_per_K2_per_mol_of_atoms": 0.56, "density_g_per_cm3": 8.13, "volume_Å3_per_atom": 13.27, "magnetic_order": "none", "dimensions_of_bonding": 3, "is_polar": false, "nearest_neighbours_Å": {"Cu–Zn": 2.61, "Zn–Zn": 2.62}, "neighbours": {"Cu": "9 Zn (6 at 2.61 and 3 at 2.67 Å) and 3 Cu at 2.67 Å [cuboctahedron]", "Zn1": "6 Zn at 2.62 Å and 6 Cu at 2.67 Å [cuboctahedron]", "Zn2": "2 Cu at 2.61 Å and 10 Zn at 2.62 to 2.71 Å [cuboctahedron]"}, "lowest_mixture_of_other_formulas": [{"formula": "CuZn7", "space_group": "P-6m2", "share_of_atoms": 0.518, "formation_energy_eV_per_atom": -0.048, "structure_is_from": "Alexandria"}, {"formula": "Cu17Zn35", "space_group": "P1", "share_of_atoms": 0.481, "formation_energy_eV_per_atom": -0.115, "structure_is_from": "the Materials Project"}], "energy_above_that_mixture_meV_per_atom": 59}, "structure": {"cell": {"a": 4.626, "c": 6.446}, "sites": [["Cu", "2c", "1/3", "2/3", 0], ["Zn", "1a", 0, 0, 0], ["Zn", "6k", 0.3367, 0, 0.3276]], "relaxed_in": "r²SCAN", "before_relaxation": {"source": "a calculated one from the Alexandria database", "space_group": "P-31m", "cell": {"a": 4.679, "c": 6.69}, "sites": [["Cu", "2c", "1/3", "2/3", 0], ["Zn", "1a", 0, 0, 0], ["Zn", "6k", 0.336, 0, 0.3246]]}}, "notes_on_the_results": {"notes": ["The relaxed crystal is itself among the listed phases, one from Alexandria.", "No lower state came from starting with parallel spins."]}, "run_times": {"relaxation_and_ground_state": ["The learned potential PET-MAD, first guess at the structure, which DFT may not use (9 atoms): 12 s on 4 vCPUs (AMD EPYC).", "r²SCAN single point, 5 runs (9 atoms): from 5 s (294 k-points, light settings) to 11 s (294 k-points, spin-polarised, light settings) on 4 vCPUs (AMD EPYC), summing to 41 s.", "r²SCAN relaxation, 2 runs (9 atoms): 6 s (384 k-points, 5 steps) and 10 s (968 k-points, 4 steps) on 16 vCPUs (AMD EPYC).", "r²SCAN single point with band energies (9 atoms, 384 k-points, bands at 208 k-points): 8 s on 16 vCPUs (AMD EPYC).", "Together these used 9.9 vCPU-minutes."]}}